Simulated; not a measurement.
{"molecule": "SiH3(nBu)", "what": "How butylsilane ionises, takes up an electron and breaks into ions, in the gas", "formula": "C4H12Si", "ligands": {"nBu": "butyl"}, "about": "Each species is calculated as one molecule in vacuum, in its lowest form found. Molecules are chosen to fill series, and some have never been made.", "series": ["The ions of Si(nBu)X3, in the gas", "The ions of SiH3X, in the gas", "Ions by the loss of X from Si(nBu)X3, in the gas", "Ions by the loss of H from SiH3X, in the gas", "Ions by the loss of nBu from Si(nBu)X3, in the gas", "Ions by the loss of X from SiH3X, in the gas"], "method": {"program": "PySCF 2.15.1, with density fitting. Our own code converges most of its orbitals, by direct minimisation, moves the atoms, and does some of its sums in a faster order.", "structures": "Relaxed in ωB97X-D3(BJ) and def2-TZVP (def2-SVP on C and H past 12 atoms), with core potentials beyond Kr, and with diffuse s and p functions for an anion. Differences of its forces gave the harmonic vibrations. Hirshfeld's charges and spins rest on spherical, spin-restricted Hartree–Fock atoms in their ground configurations, with fractional fillings.", "search": "A neutral's shapes, conformers and spins were searched with the learned potential OrbMol-v2, and then with DFT. Each ion was relaxed in its likely spins, first in def2-SVP, from the neutral's structure, from forms that the potential proposed and, with up to 8 atoms, from stretched and bent ones. It's the lowest form that any start reached, even if its bonds changed. Other isomers weren't searched for, and may lie lower.", "energies": "Differences of single points on those structures, with all electrons and scalar relativity (X2C), in x2c-TZVPPall with diffuse s, p and d functions (on H, x2c-TZVPall with a diffuse s). Each electronic state is the lowest found in ωB97X-D3(BJ), and the other methods start from it. Open shells are unrestricted, and so is a singlet where that was found to lower it. The main method is ωB97M-V, whose VV10 term is added after convergence, and B2GP-PLYP is a double hybrid. Each species has the spin that is lowest in ωB97M-V, unless all three other functionals put another lower. PBE0, and r²SCAN more so, tend to spread a hole or an extra electron too widely, which makes such ions too stable. An anion counts only if it holds its electron, in ωB97M-V and at its own structure, since the energy of one that doesn't depends on the basis.", "CCSD(T)": "On BHandHLYP's determinant of the same state, in x2c-QZVPPall with diffuse s to f functions (on H, x2c-TZVPPall with diffuse s and p). The empty orbitals are cut to the natural ones with fillings over about 10⁻⁴, and MP2 adds the rest. The valence is correlated, with the outer core of groups 1 to 12 and the filled d shell of groups 13 and 14. It isn't extrapolated to a complete basis.", "shared_terms": "Every method's value includes the same spin–orbit shift, from two-component X2C with Boettger's screening, in a split-valence basis, with 30% exact and 70% non-collinear Slater exchange, whose spin part is scaled where a transition metal's spin would otherwise change. In tests that scaling itself lowered a state by up to 0.14 eV (2% of an ionisation energy), and which states had it isn't recorded. The shift can also miss much of a degenerate level's lowering, which matters most in small radicals of heavy metals. Adiabatic values and thresholds are for 0 K, with the same unscaled zero-point energies. Vertical ones have none. An affinity is positive where the anion lies below the neutral.", "neutrals_whose_search_was_refined_in_PBE0-D3(BJ)_in_dft": ["SiH3(nBu)", "SiH3", "nBu"]}, "checks_against_measurements": ["On 58 measured vertical ionisation energies of main-group molecules (all closed-shell, and mostly halides, hydrides and organics), ωB97M-V is off by a mean of 0.14 eV (1.3%), which passes the limit of 3% that was set beforehand, as do its trends. It had no case like this one, so this counts as unchecked.", "On 34 measured adiabatic ionisation energies of main-group molecules (mostly small hydrides, halides and alkyls, and none of Ga, In, Sn or Zn), ωB97M-V is off by a mean of 0.16 eV (1.6%), which passes the limit of 3% that was set beforehand, as do its trends. It had no case like this one, so this counts as unchecked.", "On 16 measured thresholds of dissociative ionisation (of halomethanes, three hydrides and three carbonyls), ωB97M-V is off by a mean of 0.25 eV (2.1%), which passes the limit of 3% that was set beforehand, as do its trends. It had no case like this one, so this counts as unchecked.", "Vertical affinities and the other thresholds have no check of their own."], "check_of_the_search": "120 of these molecules, of up to 25 atoms, were drawn at random and calculated again from other starts, with twice the search. Of 63 main-group ones, 59 kept their ionisation energies and adiabatic affinity within 0.05 eV (about 0.5% of an ionisation energy), and in 1 a value changed by over 0.2 eV or only one search found the ion. Of 57 with a transition metal, 54 kept their ionisation energies and adiabatic affinity within 0.05 eV (about 0.5% of an ionisation energy), and in none a value changed by over 0.2 eV or only one search found the ion.", "check_in_a_second_code": "Psi4 1.11 repeated ωB97M-V's single points for 56 small molecules drawn at random, from its own first guess and with no search for the electronic state. Of 99 adiabatic ionisation energies and affinities, 88 agree within 0.02 eV (about 0.2% of an ionisation energy, or 1% of an affinity), and 9 differ by over 0.1 eV. In 8 of those Psi4's total energies are the higher, as they would be if it stopped in a higher state. The median difference is 0.3 meV. ", "ionisation": {"vertical_ionisation_energy": {"eV": {"ωB97M-V": 10.5, "PBE0-D3(BJ)": 10.2, "r²SCAN-D4": 10.0, "B2GP-PLYP-D3(BJ)": 10.42, "CCSD(T)": 10.6}, "agreement": "They agree on its sign, and span 0.60 eV (6% of ωB97M-V's).", "of_which_eV": {"spin–orbit": 0.0}}, "adiabatic_ionisation_energy": {"eV": {"ωB97M-V": 9.51, "PBE0-D3(BJ)": 9.32, "r²SCAN-D4": 9.18, "B2GP-PLYP-D3(BJ)": 9.44, "CCSD(T)": 9.59}, "agreement": "They agree on its sign, and span 0.41 eV (4% of ωB97M-V's).", "of_which_eV": {"zero-point": -0.07, "spin–orbit": 0.0}}, "the_ion's_relaxation_from_the_neutral's_structure_in_ωB97M-V_eV": -0.91, "the_orbital_that_is_emptied_in_ωB97M-V": {"percent_on": {"C 2p": 66, "H 1s": 16, "Si 3p": 15}, "rms_radius_Å": 2.1, "without_that_electron_it_is_a": "doublet"}}, "attachment": {"notes": ["At the neutral's structure, SiH3(nBu)⁻ isn't bound in these calculations, so no vertical affinity is given.", "No form of SiH3(nBu)⁻ was found that holds its electron and lies less than 1 eV above SiH3(nBu), in ωB97X-D3(BJ) and without zero-point energy."]}, "breaking": {"a_threshold_is": "The least energy that an electron has to bring, for two parts at rest in their lowest forms. An ion can appear later than that, since no barrier or rate of breaking is calculated, and attachment happens only at the molecule's resonances, which aren't calculated either. A negative threshold means that the step gives out energy. To break a bond into neutrals or an ion pair, an electron usually has to excite the molecule first, which can take several eV more than the energy given. Only the breaks that are listed were calculated, and another, such as one within a ligand or the loss of H2 or HX, may need less.", "breaks": [{"parts": [{"species": "SiH2(nBu)", "name": "butyldihydridosilicon", "spins": {"SiH2(nBu)": "doublet", "SiH2(nBu)⁺": "singlet", "SiH2(nBu)⁻": "singlet"}, "in_ωB97M-V_eV": {"adiabatic ionisation energy": 6.52, "adiabatic electron affinity": 1.32}}, {"species": "H", "name": "hydrogen atom", "spins": {"H": "doublet", "H⁺": "singlet", "H⁻": "singlet"}, "in_ωB97M-V_eV": {"adiabatic ionisation energy": 13.45, "adiabatic electron affinity": 0.76}}], "thresholds": [{"bond dissociation energy at 0 K": "SiH3(nBu) → SiH2(nBu) + H", "eV": {"ωB97M-V": 3.97, "PBE0-D3(BJ)": 3.73, "r²SCAN-D4": 3.75, "B2GP-PLYP-D3(BJ)": 3.86, "CCSD(T)": 3.95}, "agreement": "They agree on its sign, and span 0.24 eV (6% of ωB97M-V's).", "of_which_eV": {"zero-point": -0.26, "spin–orbit": 0.0}}, {"dissociative ionisation": "e⁻ + SiH3(nBu) → SiH2(nBu)⁺ + H + 2 e⁻", "eV": {"ωB97M-V": 10.49, "PBE0-D3(BJ)": 10.38, "r²SCAN-D4": 10.48, "B2GP-PLYP-D3(BJ)": 10.49, "CCSD(T)": 10.62}, "agreement": "They agree on its sign, and span 0.24 eV (2% of ωB97M-V's).", "of_which_eV": {"zero-point": -0.21, "spin–orbit": 0.0}, "dissociation_energy_of_SiH3(nBu)⁺_into_these_in_ωB97M-V_eV": 0.98}, {"dissociative ionisation": "e⁻ + SiH3(nBu) → SiH2(nBu) + H⁺ + 2 e⁻", "eV": {"ωB97M-V": 17.43, "PBE0-D3(BJ)": 17.37, "r²SCAN-D4": 17.35, "B2GP-PLYP-D3(BJ)": 17.43, "CCSD(T)": 17.55}, "agreement": "They agree on its sign, and span 0.20 eV (1% of ωB97M-V's).", "of_which_eV": {"zero-point": -0.26, "spin–orbit": 0.0}, "dissociation_energy_of_SiH3(nBu)⁺_into_these_in_ωB97M-V_eV": 7.92}, {"dissociative attachment": "e⁻ + SiH3(nBu) → SiH2(nBu)⁻ + H", "eV": {"ωB97M-V": 2.65, "PBE0-D3(BJ)": 2.59, "r²SCAN-D4": 2.63, "B2GP-PLYP-D3(BJ)": 2.73, "CCSD(T)": 2.67}, "agreement": "They agree on its sign, and span 0.14 eV (5% of ωB97M-V's).", "of_which_eV": {"zero-point": -0.33, "spin–orbit": 0.0}}, {"dissociative attachment": "e⁻ + SiH3(nBu) → SiH2(nBu) + H⁻", "eV": {"ωB97M-V": 3.21, "PBE0-D3(BJ)": 3.15, "r²SCAN-D4": 3.07, "B2GP-PLYP-D3(BJ)": 3.35, "CCSD(T)": 3.23}, "agreement": "They agree on its sign, and span 0.28 eV (9% of ωB97M-V's).", "of_which_eV": {"zero-point": -0.26, "spin–orbit": 0.0}}, {"ion pair": "e⁻ + SiH3(nBu) → SiH2(nBu)⁺ + H⁻ + e⁻", "eV": {"ωB97M-V": 9.73, "PBE0-D3(BJ)": 9.8, "r²SCAN-D4": 9.8, "B2GP-PLYP-D3(BJ)": 9.98, "CCSD(T)": 9.9}, "agreement": "They agree on its sign, and span 0.25 eV (3% of ωB97M-V's).", "of_which_eV": {"zero-point": -0.21, "spin–orbit": 0.0}}]}, {"parts": [{"species": "SiH3", "name": "silyl radical", "spins": {"SiH3": "doublet", "SiH3⁺": "singlet", "SiH3⁻": "singlet"}, "in_ωB97M-V_eV": {"adiabatic ionisation energy": 7.97, "adiabatic electron affinity": 1.45}}, {"species": "nBu", "name": "butyl radical", "spins": {"nBu": "doublet", "nBu⁺": "singlet", "nBu⁻": "singlet"}, "in_ωB97M-V_eV": {"adiabatic ionisation energy, to nBu⁺ (rearranged)": 6.95, "adiabatic electron affinity": -0.03}, "notes": ["nBu⁺ has 1 stretched or broken C–H bond (2.02 Å) and 1 new C–H contact at a bonding distance (1.11 Å)."]}], "thresholds": [{"bond dissociation energy at 0 K": "SiH3(nBu) → SiH3 + nBu", "eV": {"ωB97M-V": 3.66, "PBE0-D3(BJ)": 3.46, "r²SCAN-D4": 3.27, "B2GP-PLYP-D3(BJ)": 3.55, "CCSD(T)": 3.61}, "agreement": "They agree on its sign, and span 0.39 eV (11% of ωB97M-V's).", "of_which_eV": {"zero-point": -0.26, "spin–orbit": 0.0}}, {"dissociative ionisation": "e⁻ + SiH3(nBu) → SiH3⁺ + nBu + 2 e⁻", "eV": {"ωB97M-V": 11.63, "PBE0-D3(BJ)": 11.68, "r²SCAN-D4": 11.61, "B2GP-PLYP-D3(BJ)": 11.57, "CCSD(T)": 11.71}, "agreement": "They agree on its sign, and span 0.14 eV (1% of ωB97M-V's).", "of_which_eV": {"zero-point": -0.23, "spin–orbit": 0.0}, "dissociation_energy_of_SiH3(nBu)⁺_into_these_in_ωB97M-V_eV": 2.13}, {"dissociative ionisation": "e⁻ + SiH3(nBu) → SiH3 + nBu⁺ (rearranged) + 2 e⁻", "eV": {"ωB97M-V": 10.61, "PBE0-D3(BJ)": 10.5, "r²SCAN-D4": 10.37, "B2GP-PLYP-D3(BJ)": 10.59, "CCSD(T)": 10.74}, "agreement": "They agree on its sign, and span 0.37 eV (3% of ωB97M-V's).", "of_which_eV": {"zero-point": -0.25, "spin–orbit": 0.0}, "dissociation_energy_of_SiH3(nBu)⁺_into_these_in_ωB97M-V_eV": 1.1}, {"dissociative attachment": "e⁻ + SiH3(nBu) → SiH3⁻ + nBu", "eV": {"ωB97M-V": 2.21, "PBE0-D3(BJ)": 2.14, "r²SCAN-D4": 2.0, "B2GP-PLYP-D3(BJ)": 2.31, "CCSD(T)": 2.24}, "agreement": "They agree on its sign, and span 0.31 eV (14% of ωB97M-V's).", "of_which_eV": {"zero-point": -0.31, "spin–orbit": 0.0}}, {"dissociative attachment": "e⁻ + SiH3(nBu) → SiH3 + nBu⁻", "eV": {"ωB97M-V": 3.69, "PBE0-D3(BJ)": 3.62, "r²SCAN-D4": 3.46, "B2GP-PLYP-D3(BJ)": 3.66, "CCSD(T)": 3.6}, "agreement": "They agree on its sign, and span 0.23 eV (6% of ωB97M-V's).", "of_which_eV": {"zero-point": -0.29, "spin–orbit": 0.0}}, {"ion pair": "e⁻ + SiH3(nBu) → SiH3⁻ + nBu⁺ (rearranged) + e⁻", "eV": {"ωB97M-V": 9.16, "PBE0-D3(BJ)": 9.18, "r²SCAN-D4": 9.1, "B2GP-PLYP-D3(BJ)": 9.35, "CCSD(T)": 9.37}, "agreement": "They agree on its sign, and span 0.27 eV (3% of ωB97M-V's).", "of_which_eV": {"zero-point": -0.3, "spin–orbit": 0.0}}]}], "notes": ["In ωB97M-V the lowest dissociative ionisation here is e⁻ + SiH3(nBu) → SiH2(nBu)⁺ + H + 2 e⁻, at 10.49 eV. Another is lower in r²SCAN-D4.", "In ωB97M-V the lowest dissociative attachment here is e⁻ + SiH3(nBu) → SiH3⁻ + nBu, at 2.21 eV. It's the lowest in the other methods too."]}, "structures": [{"species": "SiH3(nBu)", "spin": "singlet", "in_ωB97X-D3(BJ)": {"parts": [{"part": "Si", "count": 1, "Hirshfeld_charge_e": 0.3}, {"part": "H", "count": 3, "distances_Å": {"Si–H": 1.489}, "Hirshfeld_charge_e": -0.08}, {"part": "nBu", "count": 1, "distances_Å": {"Si–C": 1.873}, "Hirshfeld_charge_e": -0.05}], "angles_degrees": {"C–Si–H": [110, 111], "H–Si–H": [108]}, "zero_point_energy_eV": 4.035, "atoms_Å": "Si 0.000 0.000 0.000; H -1.299 -0.729 -0.003; H 0.736 -0.371 1.241; H 0.797 -0.452 -1.173; C -2.167 4.383 2.285; C -1.352 3.879 1.096; C -1.108 2.368 1.133; C -0.291 1.849 -0.057; H -1.657 4.164 3.238; H -3.158 3.900 2.321; H -2.327 5.471 2.233; H -0.378 4.399 1.062; H -1.866 4.137 0.153; H -2.082 1.846 1.169; H -0.595 2.108 2.076; H -0.800 2.095 -1.006; H 0.689 2.357 -0.096"}}, {"species": "SiH3(nBu)⁺", "spin": "doublet", "⟨S²⟩_in_ωB97M-V": 0.75, "starts_relaxed": {"by the learned potential": 28, "by DFT": 3}, "in_ωB97X-D3(BJ)": {"parts": [{"part": "Si", "count": 1, "Hirshfeld_charge_e": 0.5, "Hirshfeld_spin": 0.2}, {"part": "H", "count": 2, "distances_Å": {"Si–H": 1.472}, "Hirshfeld_charge_e": -0.03, "Hirshfeld_spin": 0.01}, {"part": "H", "count": 1, "distances_Å": {"Si–H": 1.477}, "Hirshfeld_charge_e": -0.01, "Hirshfeld_spin": 0.04}, {"part": "nBu", "count": 1, "distances_Å": {"Si–C": 2.077}, "Hirshfeld_charge_e": 0.56, "Hirshfeld_spin": 0.74}], "angles_degrees": {"C–Si–H": [98, 104], "H–Si–H": [116]}, "zero_point_energy_eV": 3.961, "atoms_Å": "Si 0.000 0.000 0.000; H -1.379 -0.515 -0.015; H 0.716 -0.138 1.279; H 0.797 -0.257 -1.217; C -2.074 4.409 2.069; C -1.247 3.979 0.862; C -1.021 2.384 0.956; C -0.221 2.051 -0.238; H -1.559 4.197 3.017; H -3.063 3.928 2.083; H -2.226 5.499 1.999; H -0.262 4.468 0.846; H -1.761 4.200 -0.085; H -2.019 1.922 0.965; H -0.500 2.194 1.906; H -0.715 2.091 -1.221; H 0.833 2.368 -0.262"}}], "run_times": ["ωB97X-D3(BJ) relaxations of a neutral species, with its vibrations, and its single points in four functionals and with spin–orbit coupling, and its ions at that structure, its Hartree–Fock orbitals and its dipole in small fields, in PySCF, 5 runs (1 to 17 atoms): 6 to 777 s each on 4 vCPUs (AMD EPYC, Intel Xeon).", "CCSD(T) in a quadruple-zeta basis, in PySCF, 12 runs (13 to 17 atoms): 53 to 1,254 s each on 8 vCPUs (AMD EPYC).", "search over the ions' shapes, conformers and spins, with the learned potential OrbMol-v2, 4 runs (4 to 17 atoms): 14 to 180 s each on 4 vCPUs (AMD EPYC).", "ωB97X-D3(BJ) relaxations of a cation, with its vibrations, and its single points in four functionals and with spin–orbit coupling, in PySCF, 5 runs (1 to 17 atoms): 4 to 713 s each on 4 vCPUs (AMD EPYC).", "ωB97X-D3(BJ) relaxations of an anion, in PySCF (17 atoms): 309 s on 4 vCPUs (AMD EPYC).", "search over shapes, conformers and spins, with the learned potential OrbMol-v2 (16 atoms): 43 s on 4 vCPUs (AMD EPYC).", "ωB97X-D3(BJ) relaxations of an anion, with its vibrations, and its single points in four functionals and with spin–orbit coupling, in PySCF, 4 runs (1 to 16 atoms): 4 to 481 s each on 4 vCPUs (AMD EPYC).", "CCSD(T) in a quadruple-zeta basis, in PySCF, 6 runs (1 to 4 atoms): 4 to 25 s each on 4 vCPUs (AMD EPYC)."]}